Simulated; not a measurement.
{"film": "amorphous InGaZnO₄ of low density (4.75 g/cm³)", "defect": "one added H", "method": "Plane-wave PAW DFT in VASP 6.6.1, with the potentials In_d, Ga_d_GW, Zn, O and H, at 450 eV, in a periodic amorphous cell of about 72 metal atoms, made self-consistent at the one k-point (¼, ¼, ¼). Each run begins with a rough one in PBEsol, which in a charged cell gives a BRMIX warning, as it starts from neutral atoms. Every run is a single point at a structure that r²SCAN relaxed in our DFT code, in a cell that a learned potential had quenched. A defect's structure is a minimum from a search about one site. It needn't be the lowest there, nor its charge the stable one. The cell has one defect for about 100 O, and a uniform background cancels any charge. Its O are matched to the perfect film's by the least movement, which also names any vacant site, and a distance from the defect is from the nearest of that site and its H. r²SCAN and LAK are meta-GGAs, and HSE06 is a screened hybrid. A quadrupole coupling, as NMR sees it, is C_Q = eQV_zz/h, where V_zz is the largest principal value in size of the electric field gradient at the nucleus, with the atoms at rest and no spin. η is that tensor's asymmetry, from 0 to 1, and near 1 the sign of C_Q means little. Q is 2.85783 for ²H, −25.58 for ¹⁷O, 772 for ¹¹⁵In, 107 for ⁷¹Ga and 122 for ⁶⁷Zn, in mb (Pyykkö, Mol. Phys. 116, 1328, 2018), the last good to 8%. The cores are frozen, so their polarisation is left out. The atoms described are any H, any hydroxyl's O, the nearest metal to any H on metal and, where electrons are trapped, the nearby metal or pair of metals whose spheres gain most s electrons in r²SCAN. Beside an H, those must also match the metals that hold the electrons in our DFT code. If that leaves no O or no metal, the most changed one is added, which is that within 4 Å whose 1s level the defect moves most, up or down. In, Ga and Zn count as bonded to O within 2.65, 2.35 and 2.5 Å, and to H within 2.45, 2.2 and 2.25, and H to O within 1.3.", "film's_making": "The film is modelled by 8 cubic, periodic and stoichiometric cells of 168 atoms, with no surface and no hydrogen of their own. A learned potential cooled each from a melt, at 10 K/ps from 1,900 to 700 K, in a swollen box that it then released, which left it less dense, with wider voids. r²SCAN relaxed the cells to zero pressure, though a cube keeps a shear stress of about 1 GPa, and aged them: it put a vacancy (neutral, and +2) or a proton at each O, or a hydride beside each metal atom, relaxed, undid that and relaxed again, and kept any form that was over 0.04 eV lower with no O–O or metal–metal bond. A wider search can still find lower ones. A sputtered or ALD film isn't made so, and its structure may differ.", "known_errors": "Against PySCF's r²SCAN with all electrons in 11 small molecules, the gradients at In, Ga and Zn were on average 10 to 12% too small with the usual potentials, and 2 to 4% with semicore ones, which free the next s and p shells. With either they were about 4% too small at O, and 3% too large at H. In four cells of amorphous InGaZnO₄, semicore potentials raised In's by 10%, Ga's by 9% and Zn's by 4%. No value here is corrected for that. In five defects' cells with the usual potentials, a cutoff of 600 eV or four k-points moved an element's in r²SCAN by under 1% on average. No larger cell was tried, and no second code has repeated a film.", "lab_check": "Against seven measured couplings of Zn, Ga and O in crystalline oxides and hydroxides, r²SCAN's median miss was 20%, which misses our bar of 15%, LAK's 20% and HSE06's 18%. r²SCAN's were 20 to 26% too small at three Ga, 43% at the one Zn, and up to 17% too large at three O. With semicore potentials, which we tried afterwards, its median miss was 18%. We found none at In or H, or in a film.", "series": "Quadrupole couplings: added H atoms in amorphous InGaZnO₄ of low density (4.75 g/cm³)", "cell": {"name": "cell 7, site 124", "atoms_with_no_defect": "In24 Ga24 Zn24 O96", "side_Å": 13.74, "film's_density_g/cm³": 4.75}, "charge": "−1", "hydrogen_is": "a hydroxyl", "atoms_within_4_Å_of_the_defect_or_described_below,_by_their_numbers_in_this_cell,_xyz_in_Å": "H 168: 0.00 0.00 0.00; O 109: 0.51 0.78 -0.27; O 126: -1.50 -0.99 -1.28; In 0: -0.77 1.58 -1.84; Zn 70: 1.66 1.46 1.37; In 12: 2.18 0.01 -1.68; Zn 71: -0.11 -2.45 -1.29; Zn 66: -2.09 -1.78 0.53; O 137: 1.85 -2.09 -1.40; O 124: 0.58 0.57 -3.05; O 162: -0.59 -3.04 0.65; O 128: -2.44 -0.43 2.00; O 156: -2.11 2.35 -0.48; O 164: 3.12 0.72 0.02; In 15: -2.66 1.49 1.29; Ga 29: 1.27 -0.20 3.18; O 150: 2.37 -1.63 2.58; O 83: -0.04 -1.52 3.61; In 5: 0.90 -3.12 2.25", "about_this_form": ["A wider search in r²SCAN has since found a lower form at this site and charge.", "Its H is bonded as at charge +1, and metals nearby trap the two further electrons. Except in Ga-rich films with no In, such forms nearly always lie over their site's form at +1 in HSE06, even with the Fermi level at the conduction edge.", "The film doesn't go back once this defect is undone, so its changes include a lasting rearrangement."], "nuclei": [{"nucleus": "²H of atom 168", "is": "a hydroxyl's H", "neighbours_(and_how_many_O_each_metal_has)": "nearest O at 0.967 and 2.21 Å; its O has Zn at 2.12 Å (3 O), In at 2.18 Å (5 O), In at 2.32 Å (5 O)", "C_Q_MHz": {"r²SCAN": 0.299, "LAK": 0.3, "HSE06": 0.301}, "η": {"r²SCAN": 0.01, "LAK": 0.01, "HSE06": 0.01}}, {"nucleus": "¹⁷O of atom 109", "is": "a hydroxyl's O", "neighbours_(and_how_many_O_each_metal_has)": "Zn at 2.12 Å (3 O), In at 2.18 Å (5 O), In at 2.32 Å (5 O); H at 0.967 Å", "from_the_defect_Å": 0.97, "in_the_perfect_film": "Zn at 1.82 Å (3 O), In at 2.07 Å (6 O), In at 2.12 Å (5 O)", "moved_from_there_Å": 0.25, "in_the_perfect_film_in_r²SCAN": {"C_Q_MHz": 2.72, "η": 0.99}, "C_Q_MHz": {"r²SCAN": -6.44, "LAK": -6.8, "HSE06": -6.41}, "η": {"r²SCAN": 0.18, "LAK": 0.14, "HSE06": 0.18}}, {"nucleus": "⁷¹Ga of atom 29", "is": "a metal with a share of the trapped electrons", "neighbours": "O at 1.89, 1.90 and 1.91 Å; nearest metal Zn at 2.49 Å", "from_the_defect_Å": 3.44, "in_the_perfect_film": "O at 1.81, 1.83, 1.94 and 1.97 Å; nearest metal Zn at 2.87 Å", "moved_from_there_Å": 0.62, "s_electrons_gained_in_r²SCAN": 0.09, "in_the_perfect_film_in_r²SCAN": {"C_Q_MHz": 48.0, "η": 0.67}, "C_Q_MHz": {"r²SCAN": 24.7, "LAK": 25.0, "HSE06": 25.8}, "η": {"r²SCAN": 0.39, "LAK": 0.44, "HSE06": 0.46}}], "other_atoms_within_4_Å": {"columns": "the atom (and its neighbours), its distance from the defect in Å, C_Q in MHz in the perfect film in r²SCAN, the same here in r²SCAN, LAK and HSE06, and η here in r²SCAN", "rows": ["O 126 (InZn2, was In2Zn2) 2.21 -3.08 -3.56 -3.33 -3.77 0.69", "In 0 (5 O, was 6 O) 2.55 237 -284 -283 -298 0.07", "Zn 70 (3 O) 2.60 -51.5 25.2 25.9 26.5 0.76", "In 12 (5 O) 2.76 -147 -206 -204 -219 0.59", "Zn 71 (4 O) 2.77 -15.3 -14.2 -14.5 -14.6 0.61", "Zn 66 (4 O) 2.80 -13.3 -16.4 -16.7 -17.1 0.40", "O 137 (In2Zn2) 3.12 2.64 2.57 2.46 2.65 0.75", "O 124 (In3Ga) 3.16 2.15 3.40 3.22 3.53 0.36", "O 162 (In2Zn2) 3.16 1.90 -1.72 -1.52 -1.88 0.92", "O 128 (InZn3) 3.18 -2.95 2.96 2.82 -3.02 0.92", "O 156 (In3Ga) 3.19 -3.37 -3.01 -2.81 -3.14 0.73", "O 164 (InGaZn, was InGaZn2) 3.20 -3.06 -4.93 -4.63 -5.21 0.98", "In 15 (4 O) 3.32 364 381 375 404 0.20", "O 150 (InGaZn) 3.87 4.09 4.70 4.21 4.94 0.29", "O 83 (In2GaZn) 3.92 2.55 2.61 2.36 2.74 0.48", "In 5 (5 O) 3.96 -138 -128 -126 -134 0.71"]}, "run_times": ["r²SCAN ground state, with core levels and field gradients, in VASP, 2 runs (168 to 169 atoms): 891 to 931 s each on 16 vCPUs (AMD EPYC).", "LAK ground state, with core levels and field gradients, in VASP (169 atoms): 984 s on 16 vCPUs (AMD EPYC).", "HSE06 ground state, with core levels and field gradients, in VASP (169 atoms): 3,242 s on 16 vCPUs (AMD EPYC)."]}